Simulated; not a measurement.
{"formula": "Mo9NiSi6", "space_group": "I-42m", "property": "Bader charges", "method": {"name": "r²SCAN, with Bader's analysis of the density", "program": "our DFT code", "known_error": "In our tests on over 100 crystals, our DFT code's and VASP's mean charges of an element differed by 0.01 e in the median, and by about 0.3 e at most, in perchlorates, where our DFT code's match a calculation with all the electrons."}, "notes": ["Sites are numbered by element in the order of the structure's list, and are given only where an element's atoms differ by 0.05 e or more.", "A Bader charge is not an oxidation state: in a salt it's usually smaller, and in an alloy it also counts how the atoms share the space.", "Our own script averages the atoms' charges, and gives any maximum of the density on a bond between two like atoms of a non-metal or metalloid to those atoms.", "Electrons between the atoms, as in an electride, count as an atom's unless the density has a maximum there."], "structure": {"cell": {"a": 9.54, "c": 4.898}, "sites": [["Mo", "2a", 0, 0, 0], ["Mo", "16j", 0.078, 0.2756, 0.2487], ["Ni", "2b", 0, 0, 0.5], ["Si", "4c", 0, 0.5, 0], ["Si", "8i", 0.1602, 0.1602, 0.7273]], "relaxed_in": "r²SCAN", "starting_structure": "a calculated one from the Materials Project"}, "values": {"mean_charges_e": {"Mo": 0.35, "Ni": -0.24, "Si": -0.49}, "charges_of_unlike_sites_e": {"Si1": -0.53, "Si2": -0.47}, "mean_basin_volumes_Å3": {"Mo": 14.5, "Ni": 11.2, "Si": 13.6}}, "ground_state": {"method": "r²SCAN", "program": "our DFT code", "energy_above_hull_meV_per_atom": 41, "magnetic_order": "none"}, "run_times": {"this_property": ["Our DFT code, r²SCAN single point with Bader charges (16 atoms, 384 k-points): 2.5 min on 4 vCPUs (Intel Xeon)."]}}